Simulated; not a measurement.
{"material": "amorphous SiO₂/largely crystalline HfO₂ with an oxide layer of 75% Tc and 25% Ge", "family": "dipole layers between amorphous silica and largely crystalline hafnia", "design": {"dopant": "Ge", "codopant": "Tc", "share": 75}, "added_cations_1e14_per_cm2": {"Ge": 1.81, "Tc": 5.44}, "method": "Learned potentials made this structure. NEP89 quenched the two films, and PET-MAD relaxed them, and then, with every mass set to 25 u, melted the middle of the stack at 5000 K, held it at 3200 K for 4.5 ps, cooled it to 1400 K in 9 ps and then to 100 K, and relaxed it. r²SCAN at 500 eV (PAW, Γ point, dipole correction) then relaxed it for up to 12 steps, towards 0.12 eV/Å. Atoms tagged 0 stayed where the potentials put them, and those tagged 2 moved as one body. The undoped stacks' and crystalline oxides' values were calculated beforehand in the DFT code, with the same PAW files. A threshold shift is the vacuum step of a blank, which is the same stack with a layer of HfO₂, less this stack's. In trials with Tc alone, no chain of bonds joined the silica to the hafnia in 8 of 11 cells. The shift of such a cell is that of two separate faces with the oxide between them, and not of a bonded gate stack.", "check_against_measurements": "This method missed its check: for six elements, differences between mean shifts were 0.32 V off, where 0.25 was allowed and predicting no change gives 0.44. That supports a large change's direction, and not its size. The other quantities are unchecked. No measured shift was compared for Ge. No measured shift was compared for Tc.", "limits": "There is no silicon channel, gate metal or fixed charge, and the layer was put at the interface by hand. The potentials have no explicit long-range electrostatics. PET-MAD's energies favour large dipoles more than r²SCAN's do, so it probably exaggerates differences between layers. The slab's free faces can set its gap. The melt's height is fixed by an assumed volume for each oxide, which the added thickness mostly repeats.", "note": "This is one small glass. Its step scatters from glass to glass by 0.6 to 1.2 V, depending on the layer, so only the mean of many is a prediction. A state's shares are as the DFT code divides it among the atoms, and another division would give other shares.", "zero_of_the_shifts": "The blank only adds HfO₂ to HfO₂, which should shift nothing, yet its vacuum step lies 0.26 ± 0.05 V from that of the stack with no layer, for an unknown cause. So the zero of these shifts is unsure by about that much, and those from the blank were mostly more negative than the measured ones.", "r2SCAN": {"vacuum_step_hafnia_less_silica_eV": -1.608, "slab_gap_eV": 2.067, "highest_filled_state_shares": {"O": 0.96, "Si": 0.0, "Hf": 0.04, "Tc": 0.0, "Ge": 0.0}, "lowest_empty_state_shares": {"O": 0.47, "Si": 0.0, "Hf": 0.02, "Tc": 0.51, "Ge": 0.0}, "threshold_shift_V": 0.64, "largest_force_left_eV_per_angstrom": 0.073, "dopants": {"Ge": {"effective_coordination_number": 4.38, "oxygen_bond_angstrom": 1.796, "share_of_its_oxygens_on_Si": 0.44, "share_of_its_oxygens_on_Hf": 0.33}, "Tc": {"effective_coordination_number": 3.85, "oxygen_bond_angstrom": 1.713, "share_of_its_oxygens_on_Si": 0.0, "share_of_its_oxygens_on_Hf": 0.38}}, "Si_O_Si_bridges": 46, "oxygens_on_one_Si": 4, "O_O_bonds": 0}, "structure_from_the_learned_potentials": {"cell_angstrom": [10.5, 10.5, 32.0], "elements": "O O O Si O O Si O O Si Si Si O O Si Si O Si O Si O Si Si Si O O Si O Si O O O Si Si O O Si O O Si O O Si O O O O O O O O O O Si O Si Si O O Si O O O O O O O O Si O O O O Hf Hf O O O O O O O O Hf Hf O O Hf O O O Hf O O O O Hf Hf O O O O Hf O Hf O O O Hf O Hf Hf O O O O O Hf Hf Hf O O O Hf Hf O O Hf O Hf O O O Hf O Hf O O O O Hf O Hf O Tc O Ge O O O Tc O O O O O O Tc O O O Ge O O O Tc Tc O O O O O Tc O O O O", "tags": "011011110011110001000010000011011101011110111101000011001110011110001010212112212221211212111111112222111222212212111221122122111222221121122211111111111111111111111111111111111", "positions_angstrom": [[9.99, 1.163, 5.549], [6.564, 1.307, 10.92], [4.093, 8.708, 13.172], [6.334, 0.602, 7.339], [9.968, 8.259, 9.545], [7.665, 5.288, 12.583], [7.991, 3.768, 12.127], [0.132, 8.068, 11.961], [8.33, 4.993, 8.042], [7.31, 4.896, 9.306], [10.365, 1.981, 9.495], [4.157, 8.835, 9.824], [8.576, 9.944, 10.925], [0.251, 3.324, 10.333], [10.016, 8.405, 7.93], [2.273, 7.023, 7.159], [2.165, 5.665, 6.261], [7.008, 6.5, 11.722], [5.89, 4.426, 8.625], [10.462, 2.546, 6.338], [2.137, 4.033, 8.331], [7.879, 7.685, 6.116], [3.179, 3.135, 11.263], [8.198, 4.75, 6.425], [9.816, 9.944, 7.429], [5.176, 10.099, 6.787], [4.969, 8.501, 7.009], [7.59, 0.715, 6.321], [5.834, 1.909, 12.231], [6.942, 6.239, 10.111], [8.616, 7.689, 7.553], [4.586, 2.916, 11.998], [0.36, 3.698, 11.943], [9.312, 8.486, 11.026], [2.608, 6.528, 8.684], [7.799, 3.873, 10.488], [9.007, 10.452, 6.104], [1.864, 3.105, 12.261], [3.262, 4.593, 10.559], [7.712, 0.54, 10.084], [2.799, 0.095, 11.849], [3.49, 7.952, 6.565], [3.977, 7.333, 12.291], [8.086, 7.697, 11.763], [8.824, 1.616, 9.677], [5.2, 0.657, 13.062], [8.546, 9.016, 5.352], [9.44, 3.11, 12.493], [6.987, 0.029, 8.704], [0.841, 7.789, 7.208], [8.214, 6.169, 5.582], [1.482, 3.083, 5.978], [3.549, 7.658, 10.753], [4.283, 10.06, 12.315], [6.249, 7.796, 6.271], [5.566, 3.624, 7.226], [2.22, 5.199, 9.479], [10.257, 3.772, 20.907], [0.799, 0.737, 10.029], [2.477, 4.132, 6.746], [10.492, 2.224, 7.921], [6.963, 2.804, 12.938], [5.057, 9.656, 10.91], [2.976, 9.868, 9.334], [5.485, 6.707, 12.296], [5.664, 2.043, 7.539], [4.088, 3.887, 6.598], [4.992, 8.235, 8.598], [2.376, 0.53, 10.32], [6.736, 4.058, 6.178], [0.99, 5.84, 10.326], [9.41, 3.754, 5.995], [3.556, 0.362, 24.634], [9.167, 0.308, 22.55], [2.144, 5.619, 25.119], [3.353, 0.671, 18.129], [2.871, 9.127, 22.928], [8.764, 2.121, 26.598], [8.766, 9.116, 26.6], [5.447, 7.66, 21.654], [1.029, 0.37, 24.834], [6.28, 3.871, 24.834], [0.707, 9.12, 26.646], [6.532, 5.811, 21.171], [10.06, 0.369, 26.226], [9.202, 6.777, 17.19], [2.419, 7.117, 20.988], [2.145, 9.119, 25.119], [4.162, 5.423, 16.932], [8.765, 5.621, 26.601], [1.643, 10.05, 16.271], [8.924, 3.857, 22.477], [3.456, 3.132, 18.402], [2.884, 1.135, 20.682], [7.658, 5.668, 22.946], [5.71, 1.202, 19.49], [3.649, 7.238, 22.47], [6.305, 1.989, 21.4], [8.808, 7.364, 24.641], [3.515, 9.117, 26.592], [8.808, 0.365, 24.643], [0.706, 2.12, 26.647], [1.206, 5.58, 21.146], [7.63, 9.182, 22.923], [1.026, 2.227, 21.321], [6.281, 0.372, 24.833], [3.555, 3.866, 24.636], [1.027, 3.869, 24.831], [4.808, 7.369, 26.221], [4.922, 2.153, 22.912], [7.396, 9.12, 25.126], [2.143, 2.12, 25.118], [7.871, 7.436, 20.943], [5.954, 2.12, 26.647], [2.278, 3.865, 21.043], [5.266, 8.727, 19.284], [10.187, 2.107, 22.822], [4.808, 0.368, 26.219], [10.06, 3.869, 26.225], [9.205, 0.35, 19.127], [2.311, 2.072, 22.986], [1.03, 7.369, 24.833], [6.281, 7.371, 24.836], [3.743, 3.786, 22.48], [4.808, 3.869, 26.22], [5.955, 5.619, 26.648], [10.177, 5.792, 22.461], [6.637, 9.15, 20.925], [2.127, 2.21, 16.049], [7.395, 2.12, 25.125], [3.513, 2.118, 26.589], [3.515, 5.621, 26.59], [0.708, 5.618, 26.645], [10.06, 7.368, 26.225], [2.432, 5.546, 18.929], [9.058, 7.491, 22.594], [3.557, 7.365, 24.634], [2.398, 5.546, 23.003], [9.599, 0.459, 15.523], [8.805, 3.868, 24.643], [7.395, 5.62, 25.128], [5.954, 9.122, 26.647], [3.647, 0.444, 22.551], [7.914, 0.44, 20.889], [7.129, 2.732, 17.149], [6.017, 3.705, 18.009], [1.056, 6.561, 11.944], [7.759, 9.105, 16.237], [0.247, 5.178, 12.639], [6.294, 7.186, 17.32], [3.935, 4.891, 18.489], [7.309, 3.822, 21.203], [9.984, 9.43, 17.852], [7.842, 5.463, 19.24], [0.553, 1.309, 18.203], [5.088, 5.689, 19.541], [7.607, 9.442, 18.909], [9.39, 5.755, 18.519], [4.917, 5.381, 22.359], [10.187, 9.083, 22.515], [10.201, 8.319, 15.083], [4.083, 1.819, 19.499], [6.289, 1.652, 16.182], [7.698, 2.053, 22.986], [3.064, 1.984, 10.113], [6.198, 8.785, 17.797], [9.46, 9.394, 16.128], [8.296, 1.866, 18.253], [5.396, 10.472, 21.788], [10.443, 6.517, 19.71], [10.097, 4.323, 17.988], [10.417, 0.63, 20.692], [1.911, 0.964, 17.144], [7.999, 3.755, 16.151], [2.63, 6.551, 12.782], [5.249, 9.65, 16.734], [4.716, 3.168, 20.67]]}, "structure_after_r2SCAN": {"cell_angstrom": [10.5, 10.5, 32.0], "elements": "O O O Si O O Si O O Si Si Si O O Si Si O Si O Si O Si Si Si O O Si O Si O O O Si Si O O Si O O Si O O Si O O O O O O O O O O Si O Si Si O O Si O O O O O O O O Si O O O O Hf Hf O O O O O O O O Hf Hf O O Hf O O O Hf O O O O Hf Hf O O O O Hf O Hf O O O Hf O Hf Hf O O O O O Hf Hf Hf O O O Hf Hf O O Hf O Hf O O O Hf O Hf O O O O Hf O Hf O Tc O Ge O O O Tc O O O O O O Tc O O O Ge O O O Tc Tc O O O O O Tc O O O O", "tags": "011011110011110001000010000011011101011110111101000011001110011110001010212112212221211212111111112222111222212212111221122122111222221121122211111111111111111111111111111111111", "positions_angstrom": [[9.99, 1.163, 5.549], [6.575, 1.286, 10.921], [4.106, 8.71, 13.177], [6.334, 0.602, 7.339], [9.988, 8.246, 9.54], [7.662, 5.271, 12.588], [8.004, 3.758, 12.121], [0.173, 8.068, 11.938], [8.33, 4.993, 8.042], [7.31, 4.896, 9.306], [10.373, 1.973, 9.494], [4.166, 8.831, 9.831], [8.572, 9.913, 10.918], [0.254, 3.318, 10.327], [10.016, 8.405, 7.93], [2.273, 7.023, 7.159], [2.165, 5.665, 6.261], [7.027, 6.493, 11.728], [5.89, 4.426, 8.625], [10.462, 2.546, 6.338], [2.137, 4.033, 8.331], [7.879, 7.685, 6.116], [3.203, 3.136, 11.248], [8.198, 4.75, 6.425], [9.816, 9.944, 7.429], [5.176, 10.099, 6.787], [4.969, 8.501, 7.009], [7.59, 0.715, 6.321], [5.85, 1.9, 12.226], [6.953, 6.238, 10.117], [8.616, 7.689, 7.553], [4.609, 2.909, 11.982], [0.376, 3.705, 11.932], [9.338, 8.471, 11.021], [2.608, 6.528, 8.684], [7.799, 3.866, 10.484], [9.007, 10.452, 6.104], [1.885, 3.115, 12.239], [3.296, 4.594, 10.543], [7.721, 0.523, 10.081], [2.816, 0.104, 11.849], [3.49, 7.952, 6.565], [3.998, 7.331, 12.302], [8.137, 7.662, 11.775], [8.837, 1.599, 9.691], [5.21, 0.656, 13.067], [8.546, 9.016, 5.352], [9.457, 3.116, 12.488], [6.987, 0.029, 8.704], [0.841, 7.789, 7.208], [8.214, 6.169, 5.582], [1.482, 3.083, 5.978], [3.568, 7.652, 10.763], [4.294, 10.061, 12.319], [6.249, 7.796, 6.271], [5.566, 3.624, 7.226], [2.237, 5.194, 9.476], [10.318, 3.768, 20.594], [0.816, 0.737, 10.029], [2.477, 4.132, 6.746], [10.492, 2.224, 7.921], [6.984, 2.784, 12.934], [5.067, 9.648, 10.918], [2.987, 9.86, 9.342], [5.51, 6.716, 12.307], [5.664, 2.043, 7.539], [4.088, 3.887, 6.598], [4.992, 8.235, 8.598], [2.393, 0.533, 10.318], [6.736, 4.058, 6.178], [1.011, 5.813, 10.343], [9.41, 3.754, 5.995], [3.641, 0.353, 24.324], [9.23, 0.31, 22.237], [2.229, 5.61, 24.809], [3.397, 0.728, 17.786], [2.943, 9.123, 22.625], [8.85, 2.111, 26.289], [8.852, 9.107, 26.29], [5.496, 7.663, 21.332], [1.114, 0.36, 24.524], [6.365, 3.862, 24.524], [0.792, 9.111, 26.336], [6.58, 5.813, 20.884], [10.146, 0.36, 25.916], [9.143, 6.974, 17.026], [2.457, 7.124, 20.687], [2.23, 9.11, 24.81], [4.064, 5.502, 16.623], [8.851, 5.612, 26.292], [1.63, 10.217, 15.908], [9.002, 3.857, 22.169], [3.455, 3.175, 18.127], [2.951, 1.144, 20.362], [7.71, 5.683, 22.633], [5.777, 1.251, 19.133], [3.702, 7.236, 22.154], [6.369, 1.991, 21.098], [8.893, 7.354, 24.332], [3.6, 9.108, 26.282], [8.894, 0.356, 24.333], [0.791, 2.111, 26.337], [1.264, 5.571, 20.852], [7.699, 9.184, 22.605], [1.089, 2.221, 21.001], [6.366, 0.362, 24.524], [3.64, 3.857, 24.326], [1.112, 3.86, 24.521], [4.893, 7.36, 25.911], [4.991, 2.142, 22.615], [7.481, 9.111, 24.817], [2.228, 2.111, 24.809], [7.92, 7.445, 20.634], [6.039, 2.11, 26.338], [2.34, 3.863, 20.738], [5.316, 8.749, 18.977], [10.262, 2.108, 22.512], [4.893, 0.359, 25.91], [10.146, 3.86, 25.915], [9.221, 0.428, 18.807], [2.38, 2.056, 22.67], [1.115, 7.359, 24.523], [6.366, 7.362, 24.526], [3.804, 3.776, 22.178], [4.893, 3.86, 25.91], [6.04, 5.61, 26.338], [10.229, 5.779, 22.179], [6.698, 9.149, 20.602], [2.182, 2.364, 15.769], [7.48, 2.111, 24.816], [3.598, 2.108, 26.28], [3.6, 5.611, 26.281], [0.793, 5.609, 26.336], [10.145, 7.359, 25.915], [2.35, 5.548, 18.642], [9.12, 7.494, 22.28], [3.642, 7.356, 24.325], [2.458, 5.537, 22.69], [9.528, 0.467, 14.962], [8.89, 3.858, 24.333], [7.48, 5.611, 24.818], [6.04, 9.112, 26.337], [3.716, 0.436, 22.237], [7.96, 0.455, 20.572], [7.111, 2.763, 16.855], [5.984, 3.784, 17.633], [1.083, 6.555, 11.949], [7.68, 9.196, 15.906], [0.268, 5.179, 12.646], [6.312, 7.214, 17.001], [3.868, 4.948, 18.175], [7.383, 3.823, 20.919], [9.954, 9.615, 17.402], [7.788, 5.484, 18.952], [0.6, 1.413, 17.902], [5.012, 5.726, 19.232], [7.656, 9.473, 18.57], [9.34, 5.846, 18.257], [4.968, 5.379, 22.053], [10.25, 9.086, 22.21], [10.122, 8.302, 14.778], [4.143, 1.851, 19.186], [6.301, 1.607, 15.958], [7.769, 2.036, 22.676], [3.089, 1.981, 10.101], [6.216, 8.814, 17.469], [9.384, 9.471, 15.712], [8.317, 1.975, 17.985], [5.457, 10.479, 21.452], [10.397, 6.525, 19.496], [10.041, 4.467, 17.615], [10.453, 0.643, 20.364], [1.953, 1.087, 16.822], [7.98, 3.706, 15.784], [2.649, 6.55, 12.79], [5.195, 9.61, 16.423], [4.781, 3.168, 20.38]]}, "run_times": ["melt and quench of 2 cells with the learned potential PET-MAD, 64 runs (177 atoms): 2,318 to 9,558 s each on 4 vCPUs (AMD EPYC, Intel Xeon).", "r²SCAN relaxation, 124 runs (177 atoms): 171 to 2,116 s each on 16 vCPUs (AMD EPYC, Intel Xeon).", "HSE06 single point, 3 runs (177 atoms): 938 to 993 s each on 16 vCPUs (AMD EPYC)."]}